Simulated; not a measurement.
{"formula": "ZnMnF5", "space_group": "C2/c", "property": "lattice thermal conductivity", "of": {"temperature_K": 300}, "method": {"name": "harmonic phonons by finite displacements in r²SCAN+U", "program": "Our DFT code for the forces and phonopy 4.13 for the interpolation, with our own scripts for the force constants and sums", "known_error": "In our tests of r²SCAN, 11 of 136 crystals with a measured structure had an imaginary mode, and in 7 crystals whose lowest mode was at 20i to 73i cm⁻¹, VASP's lay within 9 cm⁻¹ of it."}, "notes": ["Wavevectors q are in the reciprocal axes of the conventional cell.", "The remaining notes are on the crystal's structure and ground state.", "In our tests on five chlorides and bromides, the gap in r²SCAN with a U was up to 1.5 eV too narrow. We have tested no fluoride, whose gap may be several eV too narrow.", "r²SCAN+U can choose the wrong magnetic order, or give one to a crystal that really has none."], "structure": {"cell": {"a": 8.632, "b": 5.965, "c": 7.848, "beta": 118.87}, "sites": [["Zn", "4e", 0, 0.4747, 0.25], ["Mn", "4a", 0, 0, 0], ["F", "4e", 0, 0.1435, 0.25], ["F", "8f", 0.0309, 0.2984, 0.9492], ["F", "8f", 0.2409, 0.0387, 0.642]], "relaxed_in": "r²SCAN+U (U = 1.7 eV on Mn)", "starting_structure": "a calculated one from the Materials Project"}, "values": {"conductivity_W_per_m_K": null}, "ground_state": {"method": "r²SCAN+U", "program": "our DFT code", "energy_above_hull_meV_per_atom": 34, "magnetic_order": "antiferromagnetic"}, "notes_on_the_results": {"notes": ["No conductivity was calculated, since the Boltzmann equation needs every phonon to be real.", "There are imaginary modes at 2 of the 7 wavevectors that were calculated. The lowest calculated mode is 17i cm⁻¹ at q = (0, 1/2, 0). It has 45% of its kinetic energy on F, 38% on Zn and 17% on Mn, and moves the atoms mostly along c. So the crystal would probably distort at 0 K, unless zero-point motion prevents it. Heat can make such a structure stable, which harmonic phonons can't show."]}, "run_times": {"this_property": ["Our DFT code, r²SCAN+U single point, 121 runs (spin-polarised): from 20 s (28 atoms, 72 k-points) to 96 s (56 atoms, 40 k-points) on 16 vCPUs (AMD EPYC), summing to 92 min.", "Our DFT code, PBEsol+U single point, 2 runs (28 atoms, 30 k-points, spin-polarised): 11 to 17 s each on 4 vCPUs (AMD EPYC).", "Our DFT code, PBEsol+U single point (28 atoms, 120 k-points, spin-polarised): 17 s on 16 vCPUs (AMD EPYC).", "Our DFT code, PBEsol+U search for the lowest filling of the orbitals (28 atoms, 8 k-points, spin-polarised, light settings): 10 s on 4 vCPUs (AMD EPYC).", "Our DFT code, PBEsol+U relaxation (28 atoms, 30 k-points, spin-polarised, 6 steps): 17 s on 16 vCPUs (AMD EPYC).", "Our DFT code, PBEsol+U single point with band energies, 2 runs (28 atoms, 120 k-points, spin-polarised): 21 s (bands at 20 k-points) and 31 s (bands at 85 k-points) on 16 vCPUs (AMD EPYC).", "Our DFT code, PBEsol+U DFPT permittivity and Born charges with their ground state (28 atoms, 48 k-points, further k-points of its own for the field's response, spin-polarised): 48 s on 16 vCPUs (AMD EPYC).", "phonopy, phonon spectrum and thermal properties from given force constants (14 atoms): 7 s on 4 vCPUs (AMD EPYC).", "phonopy, phonon density of states from given force constants (14 atoms): 5 s on 4 vCPUs (AMD EPYC).", "Together these used 25 vCPU-hours."]}}